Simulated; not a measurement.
{"formula": "C6H10Br2N2", "space_group": "P2_1/c", "property": "electric field gradients and quadrupole couplings", "method": {"name": "r²SCAN+rVV10", "program": "dft", "known_error": "In our tests on 74 crystals, 83 quadrupole couplings of various elements lay typically 10% from the measured ones, and within 25% four times in five, though small ones can be far off."}, "notes": ["The gradients are for atoms at rest. Vzz is the tensor's principal value of largest size. A coupling is the size of eQVzz/h, for the isotope's tabulated quadrupole moment Q (Stone, IAEA, INDC(NDS)-0833, 2021). A site's number counts its element's sites in the structure's order.", "Our tests had no ²H, and no ¹⁴N in a molecule. Where water or a CH₃, NH₃ or NH₄ group turns, a measured coupling is an average, and can be far smaller.", "The remaining notes are on the crystal's structure and ground state.", "In a crystal of molecules, the gap in r²SCAN+rVV10 was typically 35 to 45% narrower than by G₀W₀ in our tests."], "caution": "Some of these results are doubtful; see the notes after them.", "structure": {"cell": {"a": 8.311, "b": 8.043, "c": 13.562, "beta": 93.5}, "sites": [["C", "4e", 0.1879, 0.0752, 0.4134], ["C", "4e", 0.1879, 0.1537, 0.5046], ["C", "4e", 0.2237, 0.5928, 0.9073], ["C", "4e", 0.2248, 0.062, 0.5894], ["C", "4e", 0.2577, 0.6809, 0.994], ["C", "4e", 0.2599, 0.6065, 0.0862], ["H", "4e", 0.1367, 0.0922, 0.7294], ["H", "4e", 0.1561, 0.1449, 0.3469], ["H", "4e", 0.1556, 0.2162, 0.0097], ["H", "4e", 0.1805, 0.5819, 0.4607], ["H", "4e", 0.1992, 0.2315, 0.1775], ["H", "4e", 0.2233, 0.6542, 0.8361], ["H", "4e", 0.2872, 0.6776, 0.153], ["H", "4e", 0.3265, 0.5904, 0.5547], ["H", "4e", 0.3334, 0.1269, 0.7253], ["H", "4e", 0.3706, 0.614, 0.4353], ["N", "4e", 0.2236, 0.1432, 0.6852], ["N", "4e", 0.2861, 0.6416, 0.4873], ["Br", "4e", 0.0137, 0.5047, 0.6528], ["Br", "4e", 0.4789, 0.0287, 0.1821]], "relaxed_in": "r²SCAN+rVV10", "starting_structure": "a measured one from the Crystallography Open Database"}, "values": {"sites": {"C1": {"Vzz_1e21_V_per_m2": 3.25, "asymmetry": 0.05}, "C2": {"Vzz_1e21_V_per_m2": 2.79, "asymmetry": 0.23}, "C3": {"Vzz_1e21_V_per_m2": 2.84, "asymmetry": 0.21}, "C4": {"Vzz_1e21_V_per_m2": -3.1, "asymmetry": 0.55}, "C5": {"Vzz_1e21_V_per_m2": -3.07, "asymmetry": 0.48}, "C6": {"Vzz_1e21_V_per_m2": 2.41, "asymmetry": 0.13}, "H1": {"Vzz_1e21_V_per_m2": 2.37, "asymmetry": 0.04, "isotope": "2H", "quadrupole_coupling_size_MHz": 0.164, "highest_NQR_line_MHz": 0.124}, "H2": {"Vzz_1e21_V_per_m2": 2.92, "asymmetry": 0.04, "isotope": "2H", "quadrupole_coupling_size_MHz": 0.202, "highest_NQR_line_MHz": 0.154}, "H3": {"Vzz_1e21_V_per_m2": 2.83, "asymmetry": 0.06, "isotope": "2H", "quadrupole_coupling_size_MHz": 0.195, "highest_NQR_line_MHz": 0.15}, "H4": {"Vzz_1e21_V_per_m2": 2.53, "asymmetry": 0.07, "isotope": "2H", "quadrupole_coupling_size_MHz": 0.175, "highest_NQR_line_MHz": 0.134}, "H5": {"Vzz_1e21_V_per_m2": 2.81, "asymmetry": 0.09, "isotope": "2H", "quadrupole_coupling_size_MHz": 0.194, "highest_NQR_line_MHz": 0.15}, "H6": {"Vzz_1e21_V_per_m2": 2.83, "asymmetry": 0.07, "isotope": "2H", "quadrupole_coupling_size_MHz": 0.195, "highest_NQR_line_MHz": 0.15}, "H7": {"Vzz_1e21_V_per_m2": 2.79, "asymmetry": 0.1, "isotope": "2H", "quadrupole_coupling_size_MHz": 0.193, "highest_NQR_line_MHz": 0.149}, "H8": {"Vzz_1e21_V_per_m2": 2.61, "asymmetry": 0.07, "isotope": "2H", "quadrupole_coupling_size_MHz": 0.18, "highest_NQR_line_MHz": 0.139}, "H9": {"Vzz_1e21_V_per_m2": 2.62, "asymmetry": 0.06, "isotope": "2H", "quadrupole_coupling_size_MHz": 0.181, "highest_NQR_line_MHz": 0.138}, "H10": {"Vzz_1e21_V_per_m2": 2.35, "asymmetry": 0.04, "isotope": "2H", "quadrupole_coupling_size_MHz": 0.163, "highest_NQR_line_MHz": 0.124}, "N1": {"Vzz_1e21_V_per_m2": 2.44, "asymmetry": 0.18, "isotope": "14N", "quadrupole_coupling_size_MHz": 1.21, "highest_NQR_line_MHz": 0.959}, "N2": {"Vzz_1e21_V_per_m2": 2.56, "asymmetry": 0.18, "isotope": "14N", "quadrupole_coupling_size_MHz": 1.26, "highest_NQR_line_MHz": 1.01}, "Br1": {"Vzz_1e21_V_per_m2": -4.75, "asymmetry": 0.9, "Vzz_axis": "at 80° to the line to its nearest atom, an H", "isotope": "79Br", "quadrupole_coupling_size_MHz": 35.5, "highest_NQR_line_MHz": 20.0}, "Br2": {"Vzz_1e21_V_per_m2": 4.4, "asymmetry": 0.46, "Vzz_axis": "at 47° to the line to its nearest atom, an H", "isotope": "79Br", "quadrupole_coupling_size_MHz": 32.8, "highest_NQR_line_MHz": 17.0}}}, "ground_state": {"method": "r²SCAN+rVV10", "program": "dft", "energy_above_hull_meV_per_atom": 152, "magnetic_order": "none"}, "notes_on_the_results": {"notes": ["By Löwdin's projections, Br1's p orbital along the axis of Vzz holds 1.94 electrons, and the two across it 1.87 each on average; Br2's p orbital along the axis of Vzz holds 1.86 electrons, and the two across it 1.91 each on average. These counts move charge from anions to cations, so they compare only between sites with like neighbours, and to about 0.03 electron. In our tests an imbalance of under 0.2 electron followed the gradient poorly.", "Where the asymmetry is near 1, Vzz's sign and axis say little.", "The remaining notes are on the crystal's structure and ground state.", "Another structure of this formula, a measured one (COD 7101076) in space group P-1, made of separate Br and C₆H₁₀N₂ groups whose atoms are bonded differently, lies 7 meV per atom below the crystal."]}, "run_times": {"this_property": ["r²SCAN+rVV10 single point with electric field gradients (80 atoms, 48 k-points): 30 s on 16 vCPUs (Intel Xeon).", "r²SCAN+rVV10 single point (80 atoms, 48 k-points): 53 s on 16 vCPUs (Intel Xeon).", "Together these used 22 vCPU-minutes."]}}